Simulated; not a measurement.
{"formula": "LuSi", "space_group": "Cmcm", "property": "relaxed structure and ground state", "method": {"name": "optB86b-vdW", "program": "VASP 6.6.1", "in_general": "The crystal is relaxed with density functional theory in VASP, a plane-wave PAW code, using optB86b-vdW, a nonlocal van der Waals functional, with spin. DFT starts from a learned potential's guess (PET-MAD or PET-OMat) where that lies near the starting structure, and from the starting structure too where the guess goes far. A few collinear magnetic orders are tried wherever a moment survives, and the relaxation keeps the starting symmetry unless such an order lowers it. All this is at 0 K, for perfectly ordered crystals, without zero-point energy, spin–orbit coupling or a Hubbard U. VASP gives the energies, forces and stresses, and our own optimiser moves the atoms and the cell, with the stress corrected for the finite cutoff."}, "values": {"volume_Å3_per_atom": 19.73, "density_g_per_cm3": 8.55, "formation_energy_eV_per_atom": -0.817, "band_gap_eV": 0.0, "magnetic_order": "none"}, "structure": {"cell": {"a": 4.126, "b": 10.219, "c": 3.743}, "sites": [["Lu", "4c", 0, 0.1406, 0.25], ["Si", "4c", 0, 0.4203, 0.25]], "relaxed_in": "optB86b-vdW", "starting_structure": "a calculated one from the Materials Project", "before_relaxation": {"space_group": "Cmcm", "cell": {"a": 4.155, "b": 10.261, "c": 3.744}, "sites": [["Lu", "4c", 0, 0.1407, 0.25], ["Si", "4c", 0, 0.4216, 0.25]]}}, "notes_on_the_results": {"notes": ["Relaxed LuSi: space group Cmcm, 4 atoms in the primitive cell, 19.73 Å³ per atom, 8.55 g/cm³", "Neighbours: Lu has 7 Si (4 at 2.85, 1 at 2.86 and 2 at 3.05 Å) and 6 Lu (2 at 3.43 and 4 at 3.57 Å). Si has 2 Si at 2.48 Å (98° apart) and 7 Lu (4 at 2.85, 1 at 2.86 and 2 at 3.05 Å).", "Formation energy: −0.817 eV per atom, from hcp Lu (space group P6_3/mmc) and Si (space group Fd-3m).", "Magnetism: no moments. No lower state came from starting with parallel spins.", "Band gap (optB86b-vdW): none, so it is a metal. The density of states at the Fermi level, averaged over about 0.1 eV, is 0.46 per eV per atom."]}, "run_times": {"this_calculation": ["VASP, optB86b-vdW single point, 3 runs (4 atoms, light settings): from 24 s (75 k-points, spin-polarised) to 41 s (336 k-points, spin-polarised) on 16 vCPUs (AMD EPYC), summing to 91 s.", "The learned potential PET-OMat, finite-difference Hessian to precondition DFT's relaxation, 2 runs (4 atoms): 11 to 12 s each on 4 vCPUs (AMD EPYC).", "VASP, optB86b-vdW relaxation, 2 runs (4 atoms, 4 steps): 99 s (240 k-points) and 4.0 min (1,408 k-points) on 16 vCPUs (AMD EPYC).", "VASP, optB86b-vdW single point with band energies (4 atoms, 576 k-points, bands at 250 k-points): 72 s on 16 vCPUs (AMD EPYC).", "Together these used 2.3 vCPU-hours."]}}